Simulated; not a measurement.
{"formula": "Hf3SnO8", "space_group": "P2", "property": "Mössbauer parameters", "of": {"nucleus": "119Sn"}, "method": {"name": "r²SCAN", "program": "dft", "known_error": "In our tests its isomer shifts missed 27 measured ones by 0.12 mm/s on average, and its splittings were typically a quarter off, and too large for tin(II)."}, "notes": ["The parameters are for atoms at rest. The splitting has the sign of eQVzz, for the excited nucleus's tabulated quadrupole moment Q of −132 mb (Stone, IAEA, INDC(NDS)-0833, 2021).", "The isomer shift is against CaSnO₃ or SnO₂, from the density at the nucleus by a straight line that is fitted to measured shifts. How well it ranks similar crystals hasn't been tested.", "Spin–orbit coupling is left out, which can move the gradients at and beside Hf and Sn. In our tests it moved some heavy elements' by next to nothing, and Bi's in Bi₂Se₃ by over half.", "The remaining notes are on the crystal's structure and ground state.", "The gap in r²SCAN is typically 20 to 30% too narrow, by our tests."], "structure": {"cell": {"a": 4.882, "b": 5.728, "c": 5.217, "beta": 90.5}, "sites": [["Hf", "1a", 0, 0, 0], ["Hf", "1b", 0, 0.6424, 0.5], ["Hf", "1c", 0.5, 0.4999, 0], ["Sn", "1d", 0.5, 0.1474, 0.5], ["O", "2e", 0.2209, 0.7114, 0.83], ["O", "2e", 0.231, 0.9238, 0.329], ["O", "2e", 0.2729, 0.4225, 0.3251], ["O", "2e", 0.2751, 0.2105, 0.8249]], "relaxed_in": "r²SCAN", "starting_structure": "a calculated one from the Materials Project"}, "values": {"sites": {"Sn": {"isomer_shift_mm_per_s": 0.06, "quadrupole_splitting_mm_per_s": -0.31, "Vzz_1e21_V_per_m2": 3.62, "asymmetry": 0.38, "Vzz_axis": "along b"}}}, "ground_state": {"method": "r²SCAN", "program": "dft", "energy_above_hull_meV_per_atom": 34, "magnetic_order": "none"}, "notes_on_the_results": {"notes": ["By Löwdin's projections, Sn's valence shell holds 0.81 s and 1.45 p electrons, of which the p orbital along the axis of Vzz holds 0.48 electrons, and the two across it 0.48 each on average. These counts move charge from anions to cations, so they compare only between sites with like neighbours, and to about 0.03 electron. So small an imbalance says little about the gradient. In a few test crystals an s electron was worth about +3.6 mm/s of shift, and a p electron −0.4."]}, "run_times": {"this_property": ["r²SCAN single point with electric field gradients (12 atoms, 256 k-points): 27 s on 4 vCPUs (AMD EPYC).", "r²SCAN single point (12 atoms, 256 k-points): 34 s on 4 vCPUs (AMD EPYC).", "Together these used 4.1 vCPU-minutes."]}}